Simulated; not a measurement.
{"formula": "CaTi3(BO3)4", "space_group": "C2", "property": "electronic permittivity and Born charges", "method": {"name": "HSE06 perturbation theory, with the ions held, on the structure from r²SCAN+U (U = 1.4 eV on Ti), in its magnetic order", "program": "dft", "known_error": "In our tests of HSE06 on 15 magnetic insulators, beside four in which it gave no value or didn't finish, the electronic permittivity was typically 6% from the measured one, and no crystal's mean error was much over 10%, except in two compounds of Eu, whose values were 20 and 51% too high."}, "notes": ["The indices and the reflectance, at normal incidence, hold well below the gap and above the vibrations, and the polarisability is by Clausius and Mossotti's relation. A single permittivity is a mean over directions, and the single index and the reflectance follow from the mean electronic permittivity. The principal indices are listed lowest first, and the birefringence is their spread.", "Tensors have x along a and y in the plane of a and b, and a Born tensor is that of the atom at its site's listed position, with a row for each direction of the field. An element's sites are numbered in the structure's order.", "The remaining notes are on the crystal's structure and ground state.", "r²SCAN+U can choose the wrong magnetic order, or give one to a crystal that really has none.", "A U can give moments to a compound with one d electron that really has none, as it does the metal SrVO₃, and VO₂, whose ions really pair.", "With a U, an order of the d orbitals can distort a crystal far more than it really does."], "caution": "Some of these results are doubtful; see the notes after them.", "structure": {"cell": {"a": 7.598, "b": 9.569, "c": 6.117, "beta": 112.7}, "sites": [["Ca", "2a", 0, 0, 0], ["Ti", "2a", 0, 0.4435, 0], ["Ti", "4c", 0.2248, 0.7671, 0.5489], ["B", "2b", 0, 0.0457, 0.5], ["B", "2b", 0, 0.4917, 0.5], ["B", "4c", 0.2197, 0.72, 0.0553], ["O", "2b", 0, 0.6331, 0.5], ["O", "2b", 0, 0.9013, 0.5], ["O", "4c", 0.0592, 0.4198, 0.3442], ["O", "4c", 0.0865, 0.1126, 0.3708], ["O", "4c", 0.1702, 0.7973, 0.2076], ["O", "4c", 0.193, 0.5763, 0.0296], ["O", "4c", 0.1973, 0.2854, 0.0829]], "relaxed_in": "r²SCAN+U (U = 1.4 eV on Ti)", "starting_structure": "a calculated one from the Alexandria database"}, "values": {"electronic_permittivity": 3.77, "refractive_index": 1.94, "principal_refractive_indices": [1.905, 1.957, 1.962], "birefringence": 0.057, "reflectance_below_the_gap": 0.102, "electronic_polarisability_Å3_per_formula_unit": 23.5, "electronic_permittivity_tensor": [[3.64, 0, -0.05], [0, 3.85, 0], [-0.05, 0, 3.82]], "born_charges_e": [{"site": "Ca", "mean": 2.61, "tensor": [[2.57, 0, 0.11], [0, 2.53, 0], [0.05, 0, 2.73]]}, {"site": "Ti1", "mean": 5.46, "tensor": [[5.18, 0, 0.11], [0, 5.64, 0], [-0.05, 0, 5.56]]}, {"site": "Ti2", "mean": 3.98, "tensor": [[4.03, -0.41, 0.55], [-0.22, 3.49, 0.2], [0.51, 0, 4.41]]}, {"site": "B1", "mean": 2.38, "tensor": [[2.61, 0, -1.38], [0, 3.33, 0], [-0.54, 0, 1.2]]}, {"site": "B2", "mean": 2.59, "tensor": [[2.06, 0, -1.44], [0, 3.23, 0], [-1.86, 0, 2.48]]}, {"site": "B3", "mean": 2.72, "tensor": [[2.33, 1.05, -0.94], [0.48, 3.48, -0.02], [-1.16, 0.62, 2.34]]}, {"site": "O1", "mean": -2.14, "tensor": [[-2.26, 0, -0.22], [0, -2.9, 0], [-0.39, 0, -1.25]]}, {"site": "O2", "mean": -2.06, "tensor": [[-1.95, 0, 0.04], [0, -3.26, 0], [0.25, 0, -0.98]]}, {"site": "O3", "mean": -2.28, "tensor": [[-1.8, 0.69, 0.68], [0.77, -1.83, 0.02], [0.71, -0.02, -3.22]]}, {"site": "O4", "mean": -2.12, "tensor": [[-2.52, -1.27, 0.34], [-0.96, -2.18, 0.06], [-0.05, -0.3, -1.67]]}, {"site": "O5", "mean": -2.2, "tensor": [[-1.49, 0.18, 0.21], [0.4, -1.67, -0.36], [0.81, -0.27, -3.42]]}, {"site": "O6", "mean": -2.27, "tensor": [[-2.35, -1.37, -0.11], [-1.27, -3.32, -0.2], [-0.13, -0.52, -1.15]]}, {"site": "O7", "mean": -2.24, "tensor": [[-2.3, 1.07, 0.67], [1.05, -2.25, -0.15], [0.58, -0.14, -2.16]]}]}, "ground_state": {"method": "r²SCAN+U", "program": "dft", "energy_above_hull_meV_per_atom": 13, "magnetic_order": "antiferromagnetic", "kind_of_order_is_decided_in_this_method": false}, "notes_on_the_results": {"notes": ["Where the gap without exact exchange is narrow or closed, as it is here, HSE06's electronic permittivity can be far off.", "The structure's stability wasn't tested in HSE06. In r²SCAN+U a vibration at Γ is imaginary, at 195i cm⁻¹.", "The remaining notes are on the crystal's structure and ground state.", "The crystal's relaxation began in space group R32 with 20 atoms in the primitive cell, and didn't keep that symmetry.", "Against the structure on which the magnetic orders were first compared, the lowest one's relaxation shifts atoms by up to 0.10 Å."]}, "run_times": {"this_property": ["HSE06 single point (40 atoms, 24 k-points, spin-polarised): 36 min on 16 vCPUs (Intel Xeon).", "HSE06 DFPT permittivity and Born charges with their ground state (40 atoms, 24 k-points, further k-points of its own for the field's response, spin-polarised): 37 min on 32 vCPUs (Intel Xeon).", "Together these used 29 vCPU-hours."]}}